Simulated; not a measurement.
{"material": "amorphous SiO₂/largely crystalline HfO₂ with an oxide layer of 75% La and 25% Nb", "family": "dipole layers between amorphous silica and largely crystalline hafnia", "design": {"dopant": "Nb", "codopant": "La", "share": 75}, "added_cations_1e14_per_cm2": {"La": 5.44, "Nb": 1.81}, "method": "Learned potentials made this structure. NEP89 quenched the two films, and PET-MAD relaxed them, and then, with every mass set to 25 u, melted the middle of the stack at 5000 K, held it at 3200 K for 4.5 ps, cooled it to 1400 K in 9 ps and then to 100 K, and relaxed it. r²SCAN at 500 eV (PAW, Γ point, dipole correction) then relaxed it for up to 12 steps, towards 0.12 eV/Å. Atoms tagged 0 stayed where the potentials put them, and those tagged 2 moved as one body. The undoped stacks' and crystalline oxides' values were calculated beforehand in the DFT code, with the same PAW files. A threshold shift is the vacuum step of a blank, which is the same stack with a layer of HfO₂, less this stack's.", "check_against_measurements": "This method missed its check: for six elements, differences between mean shifts were 0.32 V off, where 0.25 was allowed and predicting no change gives 0.44. That supports a large change's direction, and not its size. The other quantities are unchecked. No measured shift was compared for Nb.", "limits": "There is no silicon channel, gate metal or fixed charge, and the layer was put at the interface by hand. The potentials have no explicit long-range electrostatics. PET-MAD's energies favour large dipoles more than r²SCAN's do, so it probably exaggerates differences between layers. The slab's free faces can set its gap. The melt's height is fixed by an assumed volume for each oxide, which the added thickness mostly repeats.", "note": "This is one small glass. Its step scatters from glass to glass by 0.6 to 1.2 V, depending on the layer, so only the mean of many is a prediction. A state's shares are as the DFT code divides it among the atoms, and another division would give other shares.", "zero_of_the_shifts": "The blank only adds HfO₂ to HfO₂, which should shift nothing, yet its vacuum step lies 0.26 ± 0.05 V from that of the stack with no layer, for an unknown cause. So the zero of these shifts is unsure by about that much, and those from the blank were mostly more negative than the measured ones.", "threshold_shift_of_all_cells_V": {"mean": -0.548, "standard_error": 0.065, "cells": 128, "mean_from_the_stack_with_no_layer": -0.283}, "r2SCAN": {"vacuum_step_hafnia_less_silica_eV": -0.733, "slab_gap_eV": 3.422, "highest_filled_state_shares": {"O": 0.95, "Si": 0.0, "Hf": 0.05, "Nb": 0.0, "La": 0.0}, "lowest_empty_state_shares": {"O": 0.36, "Si": 0.0, "Hf": 0.06, "Nb": 0.54, "La": 0.05}, "threshold_shift_V": -0.557, "largest_force_left_eV_per_angstrom": 0.741, "dopants": {"La": {"effective_coordination_number": 6.54, "oxygen_bond_angstrom": 2.477, "share_of_its_oxygens_on_Si": 0.43, "share_of_its_oxygens_on_Hf": 0.5}, "Nb": {"effective_coordination_number": 5.1, "oxygen_bond_angstrom": 1.959, "share_of_its_oxygens_on_Si": 0.0, "share_of_its_oxygens_on_Hf": 0.75}}, "Si_O_Si_bridges": 42, "oxygens_on_one_Si": 12, "O_O_bonds": 0}, "structure_from_the_learned_potentials": {"cell_angstrom": [10.5, 10.5, 30.0], "elements": "O Si O Si O O O Si Si Si Si O O O O O O O Si O O O O O O O O Si Si O O O Si Si Si Si O O O O O Si O Si Si O O Si O O O Si Si Si O O Si O O O O O O O O O O Si Si O O Si O O O Hf Hf O O O O Hf Hf O O Hf O O O Hf Hf O Hf O O O O O O Hf Hf Hf O Hf Hf O O O O O O O O O Hf Hf Hf O O O O Hf Hf O O O Hf O O Hf O Hf Hf O Hf O O O O Hf O O O O O O O Nb O O O La O O La La O La O Nb O La O La O O", "tags": "0001110010001000011100110010001011000011000011100001111111001111101111101221112211222212211111211122221112111111111222212222221111212121221222221111111111111111111111", "positions_angstrom": [[5.39, 8.342, 6.052], [2.246, 3.444, 6.136], [2.34, 6.485, 8.12], [2.475, 9.385, 11.435], [6.775, 4.799, 11.585], [6.335, 1.62, 12.601], [1.194, 2.421, 5.419], [0.856, 8.887, 6.635], [7.789, 4.312, 10.351], [4.861, 2.137, 6.751], [2.404, 6.354, 6.491], [0.125, 1.775, 7.744], [9.644, 9.592, 10.643], [1.341, 10.381, 6.197], [5.27, 7.155, 8.368], [6.27, 3.005, 6.763], [5.158, 4.375, 8.611], [3.639, 3.003, 10.599], [2.566, 1.875, 11.118], [2.259, 9.992, 15.9], [3.773, 2.955, 5.844], [7.704, 4.504, 8.646], [6.063, 9.039, 13.043], [3.32, 5.205, 14.676], [3.962, 6.274, 6.122], [1.108, 8.76, 8.232], [2.419, 8.233, 10.306], [6.443, 4.4, 7.615], [5.823, 9.786, 6.666], [7.312, 9.922, 6.077], [7.416, 0.345, 10.532], [1.628, 7.661, 5.896], [4.654, 6.039, 14.146], [7.271, 5.004, 13.171], [0.986, 2.712, 8.724], [5.941, 8.342, 9.223], [6.418, 5.698, 6.623], [5.719, 9.681, 8.295], [3.137, 0.323, 11.002], [1.082, 9.484, 12.232], [4.353, 1.982, 8.302], [0.433, 1.247, 6.24], [5.031, 0.62, 6.192], [8.786, 10.09, 6.63], [9.994, 9.969, 12.212], [5.176, 8.323, 10.636], [3.548, 8.964, 12.592], [1.553, 7.498, 9.134], [9.752, 8.802, 6.367], [9.444, 0.815, 5.778], [1.853, 4.984, 5.801], [3.648, 3.916, 15.776], [0.016, 5.128, 10.397], [4.986, 8.218, 12.229], [9.81, 0.979, 12.665], [4.838, 4.542, 16.674], [7.089, 1.78, 11.196], [6.15, 2.584, 10.111], [0.121, 3.906, 9.371], [8.699, 10.322, 8.245], [7.536, 8.366, 9.544], [7.97, 6.432, 13.466], [4.639, 6.684, 12.675], [0.478, 6.6, 9.899], [1.393, 1.852, 10.012], [2.088, 3.343, 7.735], [2.217, 2.114, 12.654], [8.338, 9.791, 9.723], [4.762, 3.029, 9.443], [8.954, 5.408, 10.662], [4.986, 7.178, 15.262], [5.295, 6.881, 6.766], [2.257, 3.945, 16.607], [7.905, 0.51, 24.577], [7.576, 9.26, 22.764], [5.006, 5.828, 20.56], [4.081, 8.95, 16.565], [1.025, 7.716, 20.738], [10.345, 0.515, 24.526], [5.048, 9.266, 22.568], [0.271, 5.04, 14.798], [2.16, 3.753, 19.043], [1.214, 4.01, 23.053], [2.654, 4.009, 24.579], [5.095, 7.515, 24.526], [9.05, 5.76, 24.153], [6.252, 4.057, 20.889], [7.904, 4.01, 24.581], [2.327, 2.26, 22.765], [4.889, 2.29, 20.35], [5.983, 6.23, 16.949], [1.013, 0.441, 20.879], [2.361, 0.561, 19.218], [3.497, 9.636, 18.372], [2.655, 0.509, 24.579], [0.959, 7.611, 14.971], [9.683, 9.647, 15.982], [3.47, 2.183, 18.71], [7.577, 2.262, 22.766], [3.799, 5.76, 24.154], [3.8, 9.259, 24.153], [6.464, 4.012, 23.054], [6.173, 2.518, 18.688], [7.443, 4.197, 19.136], [10.202, 9.233, 20.435], [2.327, 9.26, 22.764], [0.056, 7.133, 17.293], [6.226, 7.384, 21.022], [7.464, 4.666, 17.083], [5.294, 10.136, 15.472], [6.206, 5.841, 18.926], [8.532, 2.758, 19.932], [5.884, 4.953, 14.123], [9.067, 5.32, 19.204], [1.375, 5.869, 16.214], [1.213, 0.51, 23.054], [9.05, 2.261, 24.154], [10.345, 4.016, 24.523], [10.299, 2.267, 22.569], [3.732, 0.606, 20.634], [7.905, 7.51, 24.578], [1.214, 7.51, 23.051], [9.05, 9.26, 24.153], [2.654, 7.509, 24.577], [10.298, 9.269, 22.567], [10.298, 5.769, 22.568], [2.041, 7.478, 19.01], [0.937, 9.323, 18.564], [9.182, 0.399, 19.817], [8.816, 6.92, 18.193], [2.327, 5.759, 22.764], [10.298, 2.177, 20.47], [6.464, 7.51, 23.053], [5.259, 7.892, 17.735], [6.464, 0.51, 23.052], [1.661, 5.598, 18.415], [7.577, 5.759, 22.767], [10.346, 7.515, 24.524], [3.756, 4.176, 20.216], [3.8, 2.259, 24.155], [5.049, 2.266, 22.57], [5.094, 4.014, 24.526], [5.095, 0.512, 24.525], [5.048, 5.769, 22.569], [8.764, 8.222, 19.596], [4.251, 2.598, 15.103], [0.636, 4.816, 11.851], [7.593, 1.029, 18.853], [7.666, 7.296, 16.55], [6.777, 10.032, 18.313], [6.396, 0.832, 20.705], [7.506, 8.936, 14.858], [8.357, 2.856, 10.966], [3.676, 7.215, 20.0], [5.316, 9.213, 20.021], [10.244, 6.757, 13.186], [8.14, 3.775, 13.797], [10.469, 3.041, 13.277], [2.588, 7.496, 16.912], [0.778, 8.951, 16.364], [8.128, 1.673, 17.173], [6.781, 2.931, 15.842], [1.076, 3.743, 20.771], [4.436, 0.751, 13.639], [0.932, 2.081, 18.782], [9.231, 8.929, 13.185]]}, "structure_after_r2SCAN": {"cell_angstrom": [10.5, 10.5, 30.0], "elements": "O Si O Si O O O Si Si Si Si O O O O O O O Si O O O O O O O O Si Si O O O Si Si Si Si O O O O O Si O Si Si O O Si O O O Si Si Si O O Si O O O O O O O O O O Si Si O O Si O O O Hf Hf O O O O Hf Hf O O Hf O O O Hf Hf O Hf O O O O O O Hf Hf Hf O Hf Hf O O O O O O O O O Hf Hf Hf O O O O Hf Hf O O O Hf O O Hf O Hf Hf O Hf O O O O Hf O O O O O O O Nb O O O La O O La La O La O Nb O La O La O O", "tags": "0001110010001000011100110010001011000011000011100001111111001111101111101221112211222212211111211122221112111111111222212222221111212121221222221111111111111111111111", "positions_angstrom": [[5.39, 8.342, 6.052], [2.246, 3.444, 6.136], [2.34, 6.485, 8.12], [2.551, 9.431, 11.312], [6.768, 4.695, 11.272], [6.622, 1.626, 12.667], [1.194, 2.421, 5.419], [0.856, 8.887, 6.635], [7.943, 4.243, 10.234], [4.861, 2.137, 6.751], [2.404, 6.354, 6.491], [0.125, 1.775, 7.744], [9.663, 9.576, 10.618], [1.341, 10.381, 6.197], [5.27, 7.155, 8.368], [6.27, 3.005, 6.763], [5.158, 4.375, 8.611], [3.544, 3.103, 10.514], [2.614, 1.871, 11.044], [3.266, 9.91, 15.227], [3.773, 2.955, 5.844], [7.704, 4.504, 8.646], [5.873, 8.98, 13.336], [3.587, 5.079, 14.41], [3.962, 6.274, 6.122], [1.108, 8.76, 8.232], [2.496, 8.272, 10.207], [6.443, 4.4, 7.615], [5.823, 9.786, 6.666], [7.312, 9.922, 6.077], [7.391, 0.231, 10.542], [1.628, 7.661, 5.896], [4.882, 5.832, 13.748], [7.337, 4.857, 12.804], [0.986, 2.712, 8.724], [5.941, 8.342, 9.223], [6.418, 5.698, 6.623], [5.719, 9.681, 8.295], [3.296, 0.36, 10.91], [1.195, 9.745, 12.074], [4.353, 1.982, 8.302], [0.433, 1.247, 6.24], [5.031, 0.62, 6.192], [8.786, 10.09, 6.63], [10.063, 9.898, 12.183], [5.29, 8.472, 10.67], [3.536, 8.904, 12.484], [1.553, 7.498, 9.134], [9.752, 8.802, 6.367], [9.444, 0.815, 5.778], [1.853, 4.984, 5.801], [4.205, 3.881, 15.495], [0.12, 5.084, 10.488], [5.008, 8.198, 12.228], [9.692, 0.832, 12.826], [5.415, 4.586, 16.315], [7.131, 1.706, 11.145], [5.951, 2.333, 10.23], [0.121, 3.906, 9.371], [8.699, 10.322, 8.245], [7.558, 8.31, 9.466], [7.736, 6.322, 13.304], [4.682, 6.596, 12.364], [0.574, 6.556, 9.974], [1.395, 1.807, 9.992], [2.088, 3.343, 7.735], [2.31, 2.044, 12.601], [8.349, 9.733, 9.708], [4.756, 3.021, 9.456], [9.041, 5.335, 10.714], [5.457, 6.881, 14.812], [5.295, 6.881, 6.766], [2.839, 3.801, 16.328], [9.225, 0.426, 23.77], [8.896, 9.176, 21.956], [6.366, 5.696, 19.731], [5.062, 8.774, 15.782], [2.403, 7.724, 20.066], [11.665, 0.431, 23.719], [6.368, 9.182, 21.76], [0.599, 4.82, 14.911], [3.356, 3.748, 18.437], [2.534, 3.926, 22.245], [3.974, 3.924, 23.771], [6.415, 7.43, 23.718], [10.37, 5.676, 23.345], [7.612, 3.951, 19.943], [9.224, 3.926, 23.774], [3.647, 2.176, 21.957], [6.106, 2.211, 19.53], [7.054, 6.083, 15.955], [2.288, 0.416, 20.121], [3.582, 0.469, 18.472], [4.587, 9.303, 17.754], [3.974, 0.425, 23.771], [1.551, 7.41, 14.546], [10.748, 9.779, 15.542], [4.67, 2.131, 17.977], [8.897, 2.177, 21.958], [5.119, 5.675, 23.346], [5.12, 9.174, 23.345], [7.784, 3.927, 22.246], [7.324, 2.275, 17.827], [8.58, 4.045, 18.034], [11.464, 9.143, 19.712], [3.646, 9.176, 21.957], [0.953, 7.28, 16.964], [7.525, 7.277, 20.194], [8.126, 4.319, 16.074], [6.075, 10.553, 15.385], [7.517, 5.88, 17.963], [9.882, 2.612, 18.561], [5.949, 4.588, 13.672], [10.158, 5.217, 18.01], [1.98, 5.777, 15.924], [2.533, 0.426, 22.246], [10.37, 2.176, 23.347], [11.665, 3.931, 23.715], [11.619, 2.183, 21.761], [5.038, 0.488, 19.826], [9.225, 7.426, 23.77], [2.534, 7.426, 22.243], [10.37, 9.176, 23.346], [3.974, 7.424, 23.769], [11.618, 9.185, 21.759], [11.618, 5.685, 21.76], [3.329, 7.502, 18.347], [2.084, 9.364, 17.899], [10.363, 0.3, 19.176], [9.607, 7.027, 17.709], [3.647, 5.674, 21.956], [11.479, 2.069, 19.664], [7.784, 7.426, 22.245], [6.659, 8.005, 16.69], [7.783, 0.425, 22.244], [2.756, 5.626, 17.964], [8.897, 5.675, 21.959], [11.665, 7.431, 23.716], [5.036, 4.061, 19.565], [5.119, 2.175, 23.347], [6.369, 2.182, 21.762], [6.414, 3.93, 23.718], [6.415, 0.427, 23.717], [6.368, 5.684, 21.761], [9.98, 7.986, 19.369], [4.63, 2.507, 14.824], [0.698, 4.698, 11.929], [8.83, 0.845, 18.062], [8.869, 7.107, 15.724], [8.493, 9.563, 17.629], [7.703, 0.721, 19.765], [8.4, 9.55, 15.151], [8.353, 2.72, 10.68], [5.066, 7.046, 19.114], [6.564, 9.077, 19.206], [10.03, 6.441, 13.527], [8.463, 3.818, 13.311], [10.711, 2.86, 13.434], [3.439, 7.467, 16.262], [1.743, 8.856, 15.794], [8.887, 1.208, 16.141], [7.042, 2.454, 15.175], [2.227, 3.668, 20.058], [4.522, 0.641, 13.474], [2.171, 1.985, 18.1], [9.471, 8.714, 13.124]]}, "run_times": ["melt and quench of 2 cells with the learned potential PET-MAD, 64 runs (166 atoms): 2,450 to 6,468 s each on 4 vCPUs (AMD EPYC, Intel Xeon).", "r²SCAN relaxation, 128 runs (166 atoms): 124 to 1,191 s each on 16 vCPUs (AMD EPYC, Intel Xeon).", "HSE06 single point, 4 runs (166 atoms): 526 to 824 s each on 16 vCPUs (AMD EPYC, Intel Xeon)."]}